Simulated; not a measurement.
{"formula": "LiBaBS3", "space_group": "P2_1/c", "property": "phonon spectrum", "method": {"name": "harmonic phonons by finite displacements in r²SCAN", "program": "The DFT code for the forces and phonopy 4.13 for the interpolation, with our own scripts for the force constants and sums", "known_error": "In our tests of r²SCAN on insulators without moments, the highest optical frequency at Γ, without any longitudinal shift, was typically 1.3% from the measured one (91 crystals) and the entropy at 298 K 1.2% (62), with nine in ten within about 6 and 4%, but one soft polar mode was 30% too low."}, "notes": ["The force constants are from frozen waves at 8 distinct wavevectors, on a superlattice that is at least 15 Å across.", "The LO–TO splitting is from Born charges and ε∞ found by perturbation theory with r²SCAN.", "The optical frequencies at Γ are without the shift of the longitudinal modes.", "The sums over the modes are given whether or not the crystal survives to each temperature, and leave out anharmonicity and thermal expansion.", "An instability between the calculated wavevectors could be missed, as could a weak one to a uniform strain.", "The Debye temperature is that of a Debye spectrum with the same mean frequency, and can lie far from the usual one, which rests on the sound waves.", "The dispersion's lines are in the reciprocal axes of the conventional cell, and run from Γ up to the wave that doubles the primitive cell. A point with * is interpolated, which is least sure for the lowest branches, and can make a real mode imaginary. At ζ = 0 the longitudinal modes have their shift for that direction.", "Wavevectors q are in the reciprocal axes of the conventional cell.", "The remaining notes are on the crystal's structure and ground state.", "The gap in r²SCAN is typically 20 to 30% too narrow, by our tests."], "values": {"has_imaginary_modes": false, "highest_frequency_cm-1": 882, "optical_frequencies_at_gamma_cm-1": [57, 58, 59, 64, 65, 66, 68, 71, 77, 90, 91, 92, 94, 100, 109, 110, 112, 115, 115, 121, 124, 126, 127, 134, 141, 144, 150, 152, 154, 157, 164, 164, 175, 185, 201, 203, 219, 254, 256, 281, 282, 282, 284, 284, 287, 338, 349, 351, 352, 374, 380, 388, 392, 450, 450, 450, 450, 459, 460, 460, 461, 798, 798, 810, 814, 842, 845, 846, 858], "highest_longitudinal_frequency_at_gamma_cm-1": 882, "frequencies_at_zone_boundary_cm-1": {"q = (0, 1/2, 0)": [40, 40, 46, 46, 58, 58, 66, 66, 70, 70, 74, 74, 90, 90, 97, 97, 105, 105, 106, 106, 117, 117, 128, 128, 131, 131, 137, 137, 142, 142, 156, 156, 156, 156, 169, 169, 200, 200, 212, 212, 264, 264, 269, 269, 282, 282, 286, 286, 348, 348, 360, 360, 377, 377, 393, 393, 449, 449, 451, 451, 459, 459, 460, 460, 803, 803, 805, 805, 843, 843, 874, 874], "q = (1/2, 0, 1/2)": [42, 42, 48, 48, 58, 58, 64, 64, 72, 72, 77, 77, 85, 85, 94, 94, 101, 101, 109, 109, 120, 120, 126, 126, 132, 132, 142, 142, 151, 151, 155, 155, 156, 156, 168, 168, 190, 190, 212, 212, 256, 256, 282, 282, 282, 282, 286, 286, 343, 343, 354, 354, 380, 380, 397, 397, 450, 450, 450, 450, 459, 459, 461, 461, 794, 794, 820, 820, 844, 844, 851, 851], "q = (0, 0, 1/2)": [45, 45, 47, 47, 63, 63, 68, 68, 74, 74, 78, 78, 92, 92, 94, 94, 97, 97, 106, 106, 112, 112, 121, 121, 137, 137, 139, 139, 150, 150, 154, 154, 160, 160, 169, 169, 191, 191, 222, 222, 258, 258, 281, 281, 282, 282, 284, 284, 343, 343, 353, 353, 386, 386, 388, 388, 450, 450, 451, 451, 460, 460, 460, 460, 797, 797, 829, 829, 839, 839, 860, 860], "q = (1/2, 0, 0)": [48, 51, 56, 60, 61, 69, 69, 71, 74, 78, 81, 82, 85, 91, 92, 95, 100, 104, 105, 109, 114, 119, 119, 120, 132, 135, 139, 146, 147, 150, 150, 154, 158, 165, 166, 167, 186, 197, 214, 219, 256, 259, 279, 281, 281, 284, 285, 285, 339, 351, 353, 354, 378, 380, 386, 396, 450, 450, 451, 451, 459, 460, 460, 461, 799, 803, 809, 827, 842, 847, 857, 858], "q = (1/2, 1/2, 1/2)": [49, 49, 56, 56, 56, 56, 65, 65, 75, 75, 78, 78, 89, 89, 93, 93, 99, 99, 105, 105, 121, 121, 127, 127, 136, 136, 137, 137, 150, 150, 151, 151, 158, 158, 163, 163, 198, 198, 210, 210, 265, 265, 267, 267, 284, 284, 286, 286, 348, 348, 356, 356, 384, 384, 390, 390, 449, 449, 451, 451, 459, 459, 460, 460, 797, 797, 811, 811, 843, 843, 864, 864], "q = (1/2, 1/2, 0)": [51, 51, 59, 59, 66, 66, 67, 67, 70, 70, 80, 80, 91, 91, 96, 96, 104, 104, 107, 107, 119, 119, 125, 125, 133, 133, 138, 138, 144, 144, 155, 155, 162, 162, 163, 163, 202, 202, 208, 208, 264, 264, 268, 268, 282, 282, 283, 283, 348, 348, 358, 358, 377, 377, 391, 391, 450, 450, 452, 452, 459, 459, 460, 460, 803, 803, 809, 809, 838, 838, 870, 870], "q = (0, 1/2, 1/2)": [54, 54, 54, 54, 60, 60, 60, 60, 69, 69, 84, 84, 92, 92, 96, 96, 101, 101, 107, 107, 113, 113, 120, 120, 132, 132, 139, 139, 142, 142, 155, 155, 163, 163, 169, 169, 201, 201, 212, 212, 265, 265, 268, 268, 282, 282, 283, 283, 349, 349, 354, 354, 383, 383, 390, 390, 450, 450, 451, 451, 459, 459, 460, 460, 804, 804, 807, 807, 845, 845, 868, 868]}, "dispersion_cm-1": {"(ζ, 0, 0)": {"ζ = 0": [0, 0, 0, 57, 58, 59, 64, 65, 66, 68, 72, 77, 90, 92, 94, 99, 100, 109, 111, 113, 115, 116, 121, 124, 127, 134, 141, 143, 150, 151, 154, 157, 164, 164, 165, 175, 185, 201, 219, 219, 254, 257, 281, 281, 282, 284, 286, 287, 338, 351, 352, 357, 378, 380, 388, 392, 450, 450, 450, 450, 459, 460, 460, 461, 797, 798, 814, 839, 842, 845, 853, 858], "ζ = 1/4*": [30, 31, 48, 60, 61, 63, 63, 68, 71, 72, 74, 77, 88, 92, 95, 97, 97, 106, 110, 114, 115, 117, 120, 120, 128, 137, 139, 145, 150, 151, 152, 155, 158, 163, 168, 171, 186, 199, 217, 219, 257, 257, 280, 281, 283, 283, 285, 286, 339, 351, 353, 355, 378, 380, 387, 394, 449, 450, 450, 451, 459, 460, 460, 461, 798, 800, 812, 831, 843, 846, 855, 858], "ζ = 1/2": [48, 51, 56, 60, 61, 69, 69, 71, 74, 78, 81, 82, 85, 91, 92, 95, 100, 104, 105, 109, 114, 119, 119, 120, 132, 135, 139, 146, 147, 150, 150, 154, 158, 165, 166, 167, 186, 197, 214, 219, 256, 259, 279, 281, 281, 284, 285, 285, 339, 351, 353, 354, 378, 380, 386, 396, 450, 450, 451, 451, 459, 460, 460, 461, 799, 803, 809, 827, 842, 847, 857, 858]}, "(0, ζ, 0)": {"ζ = 0": [0, 0, 0, 57, 58, 59, 64, 65, 66, 68, 71, 77, 91, 92, 92, 100, 109, 109, 112, 113, 115, 115, 121, 124, 126, 127, 134, 141, 144, 151, 152, 157, 162, 164, 164, 175, 196, 201, 203, 219, 257, 258, 281, 281, 282, 284, 284, 287, 338, 349, 351, 368, 374, 380, 388, 399, 450, 450, 450, 450, 459, 460, 460, 461, 797, 799, 810, 814, 842, 846, 858, 882], "ζ = 1/4*": [21, 26, 42, 54, 56, 58, 61, 65, 68, 71, 71, 76, 90, 91, 94, 99, 105, 107, 108, 112, 115, 117, 124, 126, 127, 129, 133, 141, 144, 149, 152, 155, 157, 163, 166, 173, 196, 202, 206, 217, 257, 262, 275, 278, 281, 283, 285, 287, 342, 351, 353, 366, 375, 379, 390, 397, 449, 449, 450, 451, 459, 460, 460, 461, 799, 800, 808, 811, 842, 843, 865, 880], "ζ = 1/2": [40, 40, 46, 46, 58, 58, 66, 66, 70, 70, 74, 74, 90, 90, 97, 97, 105, 105, 106, 106, 117, 117, 128, 128, 131, 131, 137, 137, 142, 142, 156, 156, 156, 156, 169, 169, 200, 200, 212, 212, 264, 264, 269, 269, 282, 282, 286, 286, 348, 348, 360, 360, 377, 377, 393, 393, 449, 449, 451, 451, 459, 459, 460, 460, 803, 803, 805, 805, 843, 843, 874, 874]}, "(0, 0, ζ)": {"ζ = 0": [0, 0, 0, 57, 58, 59, 64, 65, 66, 68, 72, 77, 90, 92, 92, 94, 100, 109, 111, 113, 115, 117, 121, 124, 127, 134, 141, 143, 150, 152, 154, 157, 159, 164, 164, 175, 185, 201, 219, 224, 254, 257, 281, 281, 283, 284, 285, 287, 338, 350, 351, 352, 380, 386, 388, 392, 450, 450, 450, 450, 459, 460, 460, 461, 797, 798, 814, 839, 842, 845, 852, 858], "ζ = 1/4*": [25, 25, 48, 57, 58, 60, 64, 66, 67, 69, 75, 78, 89, 90, 94, 95, 98, 105, 108, 109, 114, 116, 120, 122, 129, 137, 142, 145, 147, 153, 153, 154, 158, 163, 165, 173, 186, 198, 219, 224, 256, 257, 281, 281, 283, 283, 284, 286, 340, 347, 352, 352, 382, 387, 387, 391, 450, 450, 450, 451, 459, 460, 460, 461, 797, 797, 820, 837, 839, 842, 856, 859], "ζ = 1/2": [45, 45, 47, 47, 63, 63, 68, 68, 74, 74, 78, 78, 92, 92, 94, 94, 97, 97, 106, 106, 112, 112, 121, 121, 137, 137, 139, 139, 150, 150, 154, 154, 160, 160, 169, 169, 191, 191, 222, 222, 258, 258, 281, 281, 282, 282, 284, 284, 343, 343, 353, 353, 386, 386, 388, 388, 450, 450, 451, 451, 460, 460, 460, 460, 797, 797, 829, 829, 839, 839, 860, 860]}}, "density_of_states": {"bin_width_cm-1": 50, "percent_of_modes": [3, 21, 18, 11, 3, 11, 3, 9, 2, 9, 0, 0, 0, 0, 0, 2, 6, 3]}, "mean_frequency_cm-1": 279, "mean_frequency_by_element_cm-1": {"Li": 295, "Ba": 76, "B": 622, "S": 226}, "debye_temperature_of_the_mean_frequency_K": 535, "widest_gap_cm-1": 332, "branch_groups": [{"branches": 36, "range_cm-1": [0, 175], "kinetic_energy_percent": {"S": 59, "Ba": 33}}, {"branches": 4, "range_cm-1": [185, 228], "kinetic_energy_percent": {"Li": 71, "S": 25}}, {"branches": 8, "range_cm-1": [254, 287], "kinetic_energy_percent": {"S": 87}}, {"branches": 8, "range_cm-1": [338, 400], "kinetic_energy_percent": {"Li": 86, "S": 13}}, {"branches": 4, "range_cm-1": [449, 452], "kinetic_energy_percent": {"S": 57, "B": 42}}, {"branches": 4, "range_cm-1": [458, 461], "kinetic_energy_percent": {"S": 53, "B": 46}}, {"branches": 8, "range_cm-1": [793, 882], "kinetic_energy_percent": {"B": 84, "S": 16}}], "zero_point_energy_meV_per_atom": 51.8, "vibrational_free_energy_meV_per_atom": {"50 K": 51, "100 K": 48, "200 K": 31, "298 K": 6, "600 K": -110, "1000 K": -320}, "vibrational_entropy_J_per_K_mol_atoms": {"50 K": 3.6, "100 K": 10.1, "200 K": 20.7, "298 K": 28.5, "600 K": 44.1, "1000 K": 56.4}, "isochoric_heat_capacity_J_per_K_mol_atoms": {"50 K": 6.5, "100 K": 12.3, "200 K": 18.1, "298 K": 20.7, "600 K": 23.5, "1000 K": 24.4}, "isochoric_specific_heat_at_298_K_J_per_g_K": 0.495, "mean_on_site_force_constant_N_per_m": {"Li": 40, "Ba": 57, "B": 287, "S": 149}, "rms_displacement_along_one_axis_at_298_K_Å": {"Li": 0.167, "Ba": 0.118, "B": 0.107, "S": 0.123}, "rms_displacement_along_one_axis_at_0_K_Å": {"Li": 0.101, "Ba": 0.043, "B": 0.062, "S": 0.059}, "rms_displacement_by_axis_at_298_K_Å": {"Li": {"a": 0.167, "b": 0.135, "c": 0.16}, "Ba": {"a": 0.123, "b": 0.119, "c": 0.116}, "B": {"a": 0.111, "b": 0.102, "c": 0.111}, "S": {"a": 0.137, "b": 0.112, "c": 0.132}}}, "structure": {"cell": {"a": 7.616, "b": 8.716, "c": 8.715, "beta": 116.16}, "sites": [["Li", "4e", 0.1146, 0.075, 0.2072], ["Ba", "4e", 0.3139, 0.6315, 0.1894], ["B", "4e", 0.2283, 0.1586, 0.9203], ["S", "4e", 0.0138, 0.1556, 0.7112], ["S", "4e", 0.2857, 0.5158, 0.5475], ["S", "4e", 0.3825, 0.1721, 0.4896]], "relaxed_in": "r²SCAN", "starting_structure": "a measured one from the Crystallography Open Database"}, "ground_state": {"method": "r²SCAN", "program": "dft", "energy_above_hull_meV_per_atom": 0, "magnetic_order": "none"}, "notes_on_the_results": {"notes": ["The zone's boundary is listed only where a wave doubles the cell. The softest mode there has 62% of its kinetic energy on Ba and 33% on S, and moves the atoms mostly along c. Ba moves furthest."]}, "run_times": {"this_property": ["r²SCAN single point, 165 runs: from 8 s (24 atoms, 48 k-points) to 29 s (48 atoms, 24 k-points) on 16 vCPUs (AMD EPYC), summing to 54 min.", "r²SCAN DFPT permittivity and Born charges with their ground state (24 atoms, 36 k-points, further k-points of its own for the field's response): 28 s on 16 vCPUs (AMD EPYC).", "phonopy, phonon spectrum and thermal properties from given force constants (24 atoms): 6 s on 4 vCPUs (AMD EPYC).", "phonopy, phonon density of states from given force constants (24 atoms): 3 s on 4 vCPUs (AMD EPYC).", "phonopy, phonon dispersion from given force constants (24 atoms): 1 s on 4 vCPUs (AMD EPYC).", "Together these used 15 vCPU-hours."]}}